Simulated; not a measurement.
{"formula": "InSeS", "space_group": "P2_1/c", "property": "Seebeck coefficient against doping and temperature", "of": {"carriers": "holes"}, "method": {"name": "Boltzmann equation at a constant relaxation time, on HSE06's bands with spin–orbit coupling, as our own script fitted them to its levels and r²SCAN's", "program": "The DFT code and BoltzTraP2 26.3.1", "known_error": "In our only tests with gaps over 1 eV in r²SCAN, on three oxides and TiCoSb, whose gaps reach 2.2 eV, it fell short of all 14 measured coefficients, typically by a third. Our checks add no k-points between the lines that a note describes, so a value can occasionally be off by several times what they show, above all where many bands cross near an edge, as in a supercell."}, "notes": ["Each mass is that of one parabolic band with as many holes and the same conductivity or Seebeck coefficient.", "The values without an axis are for grains of all orientations side by side. In so low a symmetry the axes are the conductivity's principal ones, which are found anew at each doping and temperature.", "While one sign of carrier conducts, the coefficient depends on how the relaxation time changes with energy, and not on its length. The second set of values has scattering in proportion to the density of states, which in doped crystals missed measurements by more, nearly always falling short, and sometimes had the wrong sign.", "Doping only moves the Fermi level in the static crystal's bands, which is crude at 10²¹ per cm³. Phonon drag and polarons are left out, and whether the crystal can be so doped or so heated isn't calculated.", "The remaining notes are on the crystal's structure and ground state.", "The gap in r²SCAN+rVV10 is typically 20 to 30% too narrow, by our tests."], "caution": "Some of these results are doubtful; see the notes after them.", "values": {"net_doping_per_cm3": [1e+18, 1e+19, 1e+20, 1e+21], "seebeck_coefficient_microvolt_per_K": {"300 K": [574, 376, 183, 68], "600 K": [670, 472, 278, 122], "900 K": [732, 534, 338, 161]}, "seebeck_coefficient_with_scattering_by_density_of_states_microvolt_per_K": {"300 K": [540, 341, 146, 8], "600 K": [611, 412, 216, 57], "900 K": [665, 467, 271, 98]}, "seebeck_coefficient_by_axis_microvolt_per_K": {"best conducting": {"300 K": [566, 368, 176, 60], "600 K": [659, 461, 267, 113], "900 K": [719, 521, 325, 149]}, "second": {"300 K": [627, 428, 234, 94], "600 K": [721, 523, 326, 143], "900 K": [765, 567, 369, 175]}, "third": {"300 K": [584, 386, 190, 61], "600 K": [680, 482, 288, 145], "900 K": [768, 570, 376, 212]}}, "conductivity_over_relaxation_time_1e18_per_ohm_m_s": {"300 K": [0.026, 0.26, 2.5, 16], "600 K": [0.02, 0.2, 2.0, 15], "900 K": [0.017, 0.17, 1.6, 14]}, "conductivity_over_relaxation_time_by_axis_1e18_per_ohm_m_s": {"best conducting": {"300 K": [0.065, 0.65, 6.0, 35], "600 K": [0.047, 0.47, 4.5, 32], "900 K": [0.036, 0.36, 3.5, 29]}, "second": {"300 K": [0.0076, 0.077, 0.83, 11], "600 K": [0.0093, 0.093, 0.95, 10], "900 K": [0.0093, 0.093, 0.93, 9.2]}, "third": {"300 K": [0.0059, 0.059, 0.58, 3.7], "600 K": [0.0049, 0.048, 0.47, 3.8], "900 K": [0.0044, 0.044, 0.43, 4.1]}}, "fermi_level_below_the_valence_band_top_eV": {"300 K": [-0.12, -0.06, 0.01, 0.15], "600 K": [-0.29, -0.17, -0.04, 0.12], "900 K": [-0.49, -0.31, -0.12, 0.09]}, "conductivity_mass_in_electron_masses": {"300 K": [1.1, 1.1, 1.1, 1.7], "600 K": [1.4, 1.4, 1.4, 1.8], "900 K": [1.7, 1.7, 1.7, 2.0]}, "seebeck_mass_in_electron_masses": {"300 K": [1.9, 1.9, 1.8, 2.3], "600 K": [2.0, 2.0, 2.0, 2.3], "900 K": [2.1, 2.1, 2.1, 2.3]}, "highest_power_factor_over_relaxation_time_1e10_W_per_m_K2_s": {"300 K": 8.4, "600 K": 23, "900 K": 36}, "doping_at_that_power_factor_per_cm3": {"300 K": 1e+20, "600 K": 9e+20, "900 K": 1e+21}, "seebeck_coefficient_at_that_power_factor_microvolt_per_K": {"300 K": 163, "600 K": 126, "900 K": 161}, "gap_of_these_bands_eV": 2.08}, "structure": {"cell": {"a": 5.402, "b": 8.576, "c": 6.69, "beta": 91.77}, "sites": [["In", "4e", 0.0271, 0.0781, 0.2452], ["Se", "4e", 0.3508, 0.5966, 0.5383], ["S", "4e", 0.1678, 0.1604, 0.5877]], "relaxed_in": "r²SCAN+rVV10", "starting_structure": "a calculated one from the Alexandria database"}, "ground_state": {"method": "r²SCAN+rVV10", "program": "dft", "energy_above_hull_meV_per_atom": 94, "magnetic_order": "none"}, "notes_on_the_results": {"notes": ["The bands are r²SCAN's, corrected by a fit to HSE06's own levels at 37 k-points. Near the edges the fit misses a point that is left out of it by about 5 meV, on average.", "The bands have a gap of 2.08 eV, against a gap of 1.61 eV in r²SCAN with spin–orbit coupling.", "Within 0.3 eV of their top, the valence bands have maxima at the zone-boundary point k = (0.5, 0, 0) (one valley). Here k is in the reciprocal axes of the conventional cell. Valleys with a barrier of under 15 meV between them count as one. Where two bands cross, the interpolation can make the crossing look like a valley.", "The sums count the calculated bands' states within 1.2 eV of the band edges, with BoltzTraP2's limit on the Fermi function's argument (fd._FD_XMAX) set to 60. For the second set, our script finds the mean squared velocity at each energy in bins of 0.005 meV, on up to eight randomly shifted k-meshes.", "BoltzTraP2 interpolated the bands from 812 k-points that symmetry leaves distinct, and misses further points near the edges by about 1 meV. The crystal's lattice planes lie up to 8.6 Å apart, so each k-point near a band edge was put on a line of 12 across the zone, at right angles to those planes. As a check, the sums were repeated with lines of half as many, and with a Fourier series that is smoother from one line to the next, each time with other random shifts. That changes the given tables of Seebeck coefficients and conductivities by 5% or less, with a coefficient's size taken as at least 86 μV/K and at most 500.", "The highest power factor is sought among the dopings of 10¹⁷ to 10²¹ per cm³ that give the coefficient the carriers' own sign, and leave the Fermi level within 0.5 eV of the gap. At 900 K it is still rising at one of those limits."]}, "run_times": {"this_property": ["r²SCAN single point, 2 runs (12 atoms): 12 s (36 k-points) and 23 s (120 k-points) on 4 vCPUs (AMD EPYC).", "r²SCAN single point with band energies (12 atoms, 36 k-points, bands at 100 k-points): 11 s on 16 vCPUs (AMD EPYC).", "r²SCAN single point with band energies, 2 runs (12 atoms, 36 k-points): 15 s (bands at 15 k-points) and 19 s (bands at 30 k-points) on 4 vCPUs (AMD EPYC).", "r²SCAN+SOC single point with band energies, 8 runs (12 atoms, 36 k-points): from 13 s (bands at 7 k-points) to 37 s (bands at 73 k-points) on 16 vCPUs (AMD EPYC), summing to 3.8 min.", "Gaussian-process model of a hybrid's correction to the bands, 3 runs: 2 s each on 4 vCPUs (AMD EPYC), summing to 6 s.", "HSE06+SOC single point with band energies, 2 runs (12 atoms, 12 k-points, light settings): 2.0 min (bands at 12 k-points) and 2.8 min (bands at 18 k-points) on 16 vCPUs (AMD EPYC).", "r²SCAN+SOC single point with band energies, 5 runs (12 atoms, 36 k-points): from 39 s (bands at 88 k-points) to 89 s (bands at 87 k-points) on 16 vCPUs (Intel Xeon), summing to 4.4 min.", "BoltzTraP2, band interpolation and Boltzmann transport, 3 runs (12 atoms, 10 bands): from 16 s (812 irreducible k-points) to 23 s (616 irreducible k-points) on 4 vCPUs (AMD EPYC), summing to 59 s.", "BoltzTraP2, band interpolation and search for valleys (12 atoms, 10 bands, 380 irreducible k-points): 6 s on 4 vCPUs (AMD EPYC).", "Together these used 3.7 vCPU-hours."]}}